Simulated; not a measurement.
{"formula": "LiNdP4O12", "space_group": "C2/c", "property": "effective masses", "method": {"name": "r²SCAN without spin–orbit coupling or phonons, as the bare bands' conductivity masses, averaged over each edge's carriers at 300 K", "program": "Our DFT code and BoltzTraP2 26.3.1"}, "notes": ["A carrier's mass is the harmonic mean over directions.", "The distance to the next band is the least at one k-point, among the states within 0.1 eV of the edge.", "A density-of-states mass gives the effective density of states at 300 K, and can lie under the conductivity mass where a band isn't parabolic.", "Real 4f levels, which are left out, can lie within the gap, and then take the place of a band edge.", "Values are capped at 50 mₑ. A heavier mass is only rough, and the interpolation's noise can make it far too light.", "Coordinates of k are in the reciprocal axes of the conventional cell.", "The remaining notes are on the crystal's structure and ground state.", "Nd is calculated as trivalent, with its 4f electrons held in the core, so their moment and levels are left out. Its PAW file is pslibrary's, regenerated with an added f projector that was set by agreement with VASP.", "The gap in r²SCAN is usually too narrow, but the 4f levels that are left out, above all Pr's and Tb's, can really lie inside a wide gap, and make the real one narrower still."], "caution": "Some of these results are doubtful; see the notes after them.", "structure": {"cell": {"a": 16.485, "b": 7.066, "c": 9.796, "beta": 126.36}, "sites": [["Li", "4e", 0, 0.2023, 0.25], ["Nd", "4e", 0, 0.7003, 0.25], ["P", "8f", 0.1384, 0.0574, 0.1643], ["P", "8f", 0.1486, 0.3423, 0.5966], ["O", "8f", 0.0655, 0.006, 0.2024], ["O", "8f", 0.0738, 0.4024, 0.4168], ["O", "8f", 0.1144, 0.2207, 0.0502], ["O", "8f", 0.1305, 0.3861, 0.7248], ["O", "8f", 0.1599, 0.1179, 0.5879], ["O", "8f", 0.2438, 0.0864, 0.3454]], "relaxed_in": "r²SCAN", "starting_structure": "a measured one from the Crystallography Open Database"}, "values": {"electron_mass_mₑ": 0.58, "electron_masses_by_direction_mₑ": {"at 20° from [101]": 0.56, "along b": 0.58, "at 14° from [10−1]": 0.61}, "electron_density_of_states_mass_mₑ": 0.57, "effective_density_of_conduction_states_at_300_K_per_cm3": 1.1e+19, "conduction_bottom_at": "Γ", "distance_to_the_next_conduction_band_eV": 0.22, "hole_mass_mₑ": 40, "hole_masses_by_direction_mₑ": {"at 8° from the normal to the bc plane": 29, "at 8° from c": 43, "along b": "over 50"}, "hole_density_of_states_mass_mₑ": 21, "effective_density_of_valence_states_at_300_K_per_cm3": 2.5e+21, "valence_top_at": "near k = (0, 0.22, 0)", "distance_to_the_next_valence_band_eV": 0.0}, "ground_state": {"method": "r²SCAN", "program": "our DFT code", "energy_above_hull_meV_per_atom": 0, "magnetic_order_without_4f_moments": "none"}, "notes_on_the_results": {"notes": ["The valence band comes within 0.02 eV of its top at Γ too.", "Holes, whose edge lies at a point near k = (0, 0.22, 0): 29.4 mₑ at 8° from the normal to the bc plane, 43.0 at 8° from c and 55 along b, with a harmonic mean of 39.8. Their band comes within 0.02 eV of that edge at Γ, where the gap counts as direct. Their density-of-states mass, with all bands and valleys, is 21.3 mₑ. At the edge's own wavevector, the next band lies 0.09 eV lower. Among the states within 0.1 eV of the edge, that vertical distance falls to zero.", "A check of the slopes at some points suggests that the interpolation makes the holes about 8% too heavy.", "The remaining notes are on the crystal's structure and ground state.", "Learned potentials relaxed some other structures of this formula and put them higher, and DFT didn't calculate them, so one may still be lower."], "on_the_method": {"known_error": "We have no test on bands as narrow as its holes', whose masses depend strongly on the functional, and whose real carriers often hop as small polarons."}}, "run_times": {"this_property": ["Our DFT code, r²SCAN single point with band energies, 5 runs (36 atoms, 24 k-points): from 12 s (bands at 40 k-points) to 85 s (bands at 320 k-points) on 16 vCPUs (AMD EPYC), summing to 3.2 min.", "BoltzTraP2, band interpolation and Boltzmann transport (36 atoms, 14 bands, 322 irreducible k-points): 7 s on 4 vCPUs (AMD EPYC).", "Together these used 52 vCPU-minutes."]}}